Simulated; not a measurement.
{"formula": "Rb3CeY3Se8", "space_group": "R-3m", "property": "refractive index and optical absorption", "method": {"name": "r²SCAN+rVV10 by independent particles, moved to HSE06's gap, without excitons, local fields, phonons or spin–orbit coupling", "program": "dft", "known_error": "In our tests on 54 crystals with direct gaps over 1.2 eV, it missed the refractive index measured below the gap by 3% on average, while Abbe numbers were about a quarter too high, and absorption near the edge was often only half the measured."}, "notes": ["r²SCAN+rVV10 misplaces the f levels of Ce, so the transitions from or to them are unreliable.", "The onsets share the error of HSE06's gap. In our three tests on gaps that end in an empty f level, HSE06 without spin–orbit coupling lay 0 to 1.1 eV above the measured optical gap.", "The remaining notes are on the crystal's structure and ground state.", "r²SCAN leaves the 4f electron of trivalent Ce at the Fermi level, which can make an insulator a metal. A partly filled 4f shell has several states in r²SCAN, and a calculation can end in one that is up to 0.1 eV per atom above the lowest."], "caution": "Some of these results are doubtful; see the notes after them.", "values": {"refractive_index_at_long_wavelengths": 2.26, "electronic_permittivity": 5.09, "refractive_index_at_589_nm": 2.49, "refractive_index_at_589_nm_by_polarisation": {"across c": 2.6, "along c": 2.25}, "birefringence_at_long_wavelengths": 0.187, "birefringence_at_589_nm": 0.345, "abbe_number": null, "onset_of_direct_absorption_at_1_per_μm_eV": 2.4, "onset_above_band_gap_eV": 0.41, "onset_of_direct_absorption_at_10_per_μm_eV": 2.61, "direct_absorption_at_589_nm_per_μm": 0.068, "efficiency_of_an_ideal_solar_cell_0.5_μm_thick_by_direct_absorption_percent": 13.5}, "structure": {"cell": {"a": 8.345, "c": 23.984}, "sites": [["Rb", "9d", 0.5, 0, 0.5], ["Ce", "3a", 0, 0, 0], ["Y", "9e", 0.5, 0, 0], ["Se", "6c", 0, 0, 0.2679], ["Se", "18h", 0.1664, 0.8336, 0.065]], "relaxed_in": "r²SCAN+rVV10", "starting_structure": "a calculated one from the Alexandria database"}, "ground_state": {"method": "r²SCAN+rVV10", "program": "dft", "energy_above_hull_meV_per_atom": 26, "magnetic_order": "none"}, "notes_on_the_results": {"notes": ["Every transition is moved up by 0.95 eV, which makes the least direct gap 2.05 eV, as in HSE06. The band gap in HSE06 is 1.99 eV, and without phonons nothing is absorbed between the two.", "The transition across r²SCAN+rVV10's least direct gap, at Γ, is forbidden or nearly so: its Kane energy 2|p|²/m is under 0.01 eV. The first transition at that point whose mean Kane energy is 1 eV or more lies 1.94 eV higher.", "Direct absorption that is under 1 per μm, but can still matter in a thick piece, begins at the least direct gap of 2.05 eV.", "Some polarisation reaches 1 per μm at 2.39 eV, and at 2.49 eV all of them do, a spread of 0.10 eV. By axis, it is first reached at 2.39 eV across c and 2.49 eV along c.", "Up to 9 eV, the mean ε₂, smoothed by 0.1 eV, has peaks of 2.5 at 2.9 eV, 7.2 at 4.6 eV and 7.4 at 7.2 eV.", "Light of 589 nm lies above the direct gap, so the index there is the real part of a complex one, which we haven't tested and which can change fast with the wavelength. The mean index rises by 0.3617 from 656 to 486 nm, for an Abbe number of 4.1, which doesn't count, since the crystal absorbs at or near those wavelengths.", "Sunlight (AM1.5G) offers 14.8 mA/cm² above the band gap of 1.99 eV, of which a film 500 nm thick on a mirror, with no reflection at its front, absorbs 8.7 by direct transitions. With only the radiative loss of a perfect absorber with that gap, a film's efficiency would be 13.5%.", "Spin–orbit coupling, which is left out, narrows the least direct gap by 0.19 eV, and may move the onsets by as much. The absorption at 589 nm could then be much stronger.", "The remaining notes are on the crystal's structure and ground state.", "At its size, the gap in r²SCAN+rVV10 is typically 20 to 40% too narrow, by our tests, and can be under half the real one.", "Its Ce comes out tetravalent, with no moment, which is doubtful in a compound without N, O, F or Cl: in our tests Ce was trivalent in all 30 such compounds that had a gap and a measured structure, though most of their formulas ask for that. So the real crystal, if it exists, may have moments on Ce, and then a narrower gap or none, whatever the method's usual error."]}, "run_times": {"this_property": ["HSE06 single point with band energies (15 atoms, 50 k-points, bands at 2 k-points): 4.0 min on 16 vCPUs (Intel Xeon).", "r²SCAN+rVV10 single point with independent-particle optics (15 atoms, 50 k-points, 211 bands, k·p interpolation between the k-points): 4.2 min on 4 vCPUs (Intel Xeon).", "r²SCAN+rVV10 single point with independent-particle optics (15 atoms, 50 k-points, 1 k-point for the optics, 52 empty bands): 2.7 min on 4 vCPUs (Intel Xeon).", "Together these used 91 vCPU-minutes."]}}